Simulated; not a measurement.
{"formula": "Cd6GeO8", "space_group": "Fm-3m", "property": "band gap", "method": {"name": "HSE06, without phonons or spin–orbit coupling, but for the values that name the coupling", "program": "dft", "known_error": "In our tests on 31 oxides and halides of Zn, Cd, Ga, In, Ge, Sn or Sb, HSE06's gap was nearly always narrower than the measured one, by 0.55 eV on average."}, "structure": {"cell": {"a": 9.263}, "sites": [["Cd", "24d", 0, 0.25, 0.25], ["Ge", "4a", 0, 0, 0], ["O", "8c", 0.25, 0.25, 0.25], ["O", "24e", 0.2092, 0, 0]], "relaxed_in": "r²SCAN", "starting_structure": "a calculated one from the Alexandria database"}, "values": {"band_gap_eV": 1.43, "gap_type": "direct", "valence_top_at": "Γ", "conduction_bottom_at": "Γ", "least_direct_gap_eV": 1.43, "band_gap_with_spin_orbit_eV": 1.41}, "ground_state": {"method": "r²SCAN", "program": "dft", "energy_above_hull_meV_per_atom": 22, "band_gap_eV": 0.53, "magnetic_order": "none"}, "notes_on_the_results": {"notes": ["The gap with spin–orbit coupling is HSE06's, less the 0.02 eV that the coupling takes from the gap in r²SCAN on this structure."]}, "run_times": {"this_property": ["HSE06 single point (15 atoms, 4×4×4 k-mesh): 14 s on 16 vCPUs (Intel Xeon 6975P-C).", "r²SCAN+SOC single point with band energies (15 atoms, 4×4×4 k-mesh, with a search for the band edges over many further k-points): 5 s on 16 vCPUs (AMD EPYC).", "Together these used 5.1 vCPU-minutes.", "Of these, the runs added for a study of the band edges with spin–orbit coupling (methods run: r²SCAN+SOC) used 80 vCPU-seconds.", "A calculation may also rest on runs that weren't added for it."]}}